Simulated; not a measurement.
{"formula": "CaAu7Ga2Sn2", "space_group": "Cmmm", "property": "Bader charges", "method": {"name": "r²SCAN, with Bader's analysis of the density", "program": "our DFT code", "known_error": "In our tests on over 100 crystals, our DFT code's and VASP's mean charges of an element differed by 0.01 e in the median, and by about 0.3 e at most, in perchlorates, where our DFT code's match a calculation with all the electrons."}, "notes": ["Sites are numbered by element in the order of the structure's list, and are given only where an element's atoms differ by 0.05 e or more.", "A Bader charge is not an oxidation state: in a salt it's usually smaller, and in an alloy it also counts how the atoms share the space.", "Our own script averages the atoms' charges, and gives any maximum of the density on a bond between two like atoms of a non-metal or metalloid to those atoms.", "Electrons between the atoms, as in an electride, count as an atom's unless the density has a maximum there.", "The values leave out spin–orbit coupling."], "caution": "The crystal's structure or ground state is in some doubt; see the notes after the results.", "structure": {"cell": {"a": 6.408, "b": 7.181, "c": 10.51}, "sites": [["Ca", "2a", 0, 0, 0], ["Au", "2b", 0.5, 0, 0], ["Au", "4j", 0, 0.3096, 0.5], ["Au", "8m", 0.25, 0.25, 0.1731], ["Ga", "4l", 0, 0.5, 0.2798], ["Sn", "4k", 0, 0, 0.3434]], "relaxed_in": "r²SCAN", "starting_structure": "a calculated one from the Alexandria database"}, "values": {"mean_charges_e": {"Ca": 1.43, "Au": -0.58, "Ga": 0.64, "Sn": 0.67}, "charges_of_unlike_sites_e": {"Au1": -0.39, "Au2": -0.54, "Au3": -0.65}, "mean_basin_volumes_Å3": {"Ca": 12.4, "Au": 23.0, "Ga": 13.4, "Sn": 20.7}}, "ground_state": {"method": "r²SCAN", "program": "our DFT code", "energy_above_hull_meV_per_atom": 122, "magnetic_order": "none"}, "notes_on_the_results": {"notes": ["The remaining notes are on the crystal's structure and ground state.", "The crystal's relaxation began in space group C2/m with 12 atoms in the primitive cell, and ended within 0.03 Å of the higher symmetry of space group Cmmm.", "Started from a learned potential's guess instead, DFT relaxes the crystal into another form, with space group C2/m and 20.81 Å³ per atom, which is 18 meV per atom lower, and which the energy above the hull doesn't count."]}, "run_times": {"this_property": ["Our DFT code, r²SCAN single point with Bader charges (12 atoms, 384 k-points): 11 s on 16 vCPUs (AMD EPYC)."]}}